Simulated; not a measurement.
{"formula": "Cu6AuZn2", "space_group": "C2/m", "property": "electric field gradients and quadrupole couplings", "method": {"name": "r²SCAN", "program": "dft", "known_error": "These runs use's own PAW data, which differ from the ground state's."}, "notes": ["The gradients are for atoms at rest. Vzz is the tensor's principal value of largest size. A coupling is the size of eQVzz/h, for the isotope's tabulated quadrupole moment Q (Stone, IAEA, INDC(NDS)-0833, 2021). A site's number counts its element's sites in the structure's order.", "Spin–orbit coupling is left out, which can move the gradients at and beside Au. In our tests it moved some heavy elements' by next to nothing, and Bi's in Bi₂Se₃ by over half."], "caution": "Some of these results are doubtful; see the notes after them.", "structure": {"cell": {"a": 8.277, "b": 3.664, "c": 7.899, "beta": 108.61}, "sites": [["Cu", "4i", 0.0024, 0, 0.3424], ["Cu", "4i", 0.3361, 0, 0.1238], ["Cu", "4i", 0.3369, 0, 0.4486], ["Au", "2a", 0, 0, 0], ["Zn", "4i", 0.324, 0, 0.7642]], "relaxed_in": "r²SCAN", "starting_structure": "a calculated one from the Alexandria database"}, "values": {"sites": {"Cu1": {"Vzz_1e21_V_per_m2": -1.17, "asymmetry": 0.83, "isotope": "63Cu", "quadrupole_coupling_size_MHz": 6.24, "highest_NQR_line_MHz": 3.46}, "Cu2": {"Vzz_1e21_V_per_m2": 0.58, "asymmetry": 0.25, "isotope": "63Cu", "quadrupole_coupling_size_MHz": 3.06, "highest_NQR_line_MHz": 1.55}, "Cu3": {"Vzz_1e21_V_per_m2": 0.99, "asymmetry": 0.68, "isotope": "63Cu", "quadrupole_coupling_size_MHz": 5.25, "highest_NQR_line_MHz": 2.82}, "Au": {"Vzz_1e21_V_per_m2": -8.38, "asymmetry": 0.71, "Vzz_axis": "at 42° to its shortest bond (to Cu)", "isotope": "197Au", "quadrupole_coupling_size_MHz": 111, "highest_NQR_line_MHz": 59.9}, "Zn": {"Vzz_1e21_V_per_m2": 0.52, "asymmetry": 0.13, "isotope": "67Zn", "quadrupole_coupling_size_MHz": 1.54, "highest_NQR_line_MHz": 0.461}}}, "ground_state": {"method": "r²SCAN", "program": "dft", "energy_above_hull_meV_per_atom": 11, "magnetic_order": "none"}, "notes_on_the_results": {"notes": ["By Löwdin's projections in the DFT code, Au's d orbitals hold 9.76 electrons, and dxy + dx²−y² − (dxz + dyz)/2 − dz² is 0.00, with z along the axis of Vzz. These counts move charge from anions to cations, so they compare only between sites with like neighbours, and to about 0.03 electron. A positive imbalance makes Vzz more positive, but uneven p orbitals, which aren't counted, often outweigh it.", "The gradient at Au is less sure than the known error says. Those of linear gold(I) were 11 to 38% too small, and those of square-planar gold(III) up to 1.9 mm/s off, most of all where the measured one is near zero.", "At Cu1, Cu2, Cu3 and Zn, a coarser mesh of k-points may change the gradient by up to a quarter, or by 0.04 × 10²¹ V/m² where it is small.", "Where the asymmetry is near 1, Vzz's sign and axis say little."]}, "run_times": {"this_property": ["r²SCAN single point with electric field gradients (9 atoms, 3,888 k-points): 40 s on 16 vCPUs (Intel Xeon).", "r²SCAN single point with electric field gradients on a coarser k-mesh as a check (9 atoms, 1,728 k-points): 2.6 min on 4 vCPUs (Intel Xeon).", "r²SCAN single point (9 atoms, 800 k-points): 23 s on 16 vCPUs (AMD EPYC).", "Together these used 27 vCPU-minutes."]}}